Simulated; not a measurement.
{"formula": "C14H18O10S2", "space_group": "P-1", "property": "relaxed structure and formation energy", "method": {"name": "r²SCAN+rVV10", "program": "dft", "known_error": "On molecular and organic crystals with hydrogen in our tests, none with a Hubbard U, it put 14 formation energies 0.1 eV per atom below their measured enthalpies, and made volumes 5% too small, on average. Its competing phases and elements may have used any of our builds. Put on one zero, their energies agreed within 0.13 meV per atom in nine of ten, but about one magnetic run in fifty ended in another state."}, "notes": ["The hull is built from a list of measured and predicted phases of these elements, in the same method. Most of those were relaxed by a learned potential and then loosely by DFT, which in a few left the potential's cell as it was.", "The formation energy leaves out zero-point energy, which matters with so much hydrogen.", "The cohesive energy is relative to free atoms, and not to free molecules.", "An organic compound can lie far above the hull and still keep, since its bonds change only over high barriers.", "The groups are judged by their atoms' distances, and leave out bonds to metals.", "A label such as C1 counts that element's sites, in the structure's order.", "The formation energy is relative to graphite, H₂ molecules, O₂ molecules and orthorhombic S₈.", "Our list of phases has no other structure of this formula, so none was compared.", "In a crystal of molecules, the gap in r²SCAN+rVV10 was typically 35 to 45% narrower than by G₀W₀ in our tests."], "structure": {"cell": {"a": 7.265, "b": 7.129, "c": 8.831, "alpha": 81.29, "beta": 80.79, "gamma": 74.04}, "sites": [["C", "2i", 0.0229, 0.1734, 0.4101], ["C", "2i", 0.0309, 0.3709, 0.3281], ["C", "2i", 0.0674, 0.9487, 0.6444], ["C", "2i", 0.0896, 0.1203, 0.5536], ["C", "2i", 0.1429, 0.9064, 0.7969], ["C", "2i", 0.4029, 0.307, 0.9522], ["C", "2i", 0.4527, 0.7409, 0.3456], ["H", "2i", 0.1065, 0.7908, 1.0032], ["H", "2i", 0.1521, 0.2182, 0.5992], ["H", "2i", 0.2058, 0.5329, 0.2536], ["H", "2i", 0.2828, 0.2519, 0.9351], ["H", "2i", 0.3241, 0.7853, 0.4271], ["H", "2i", 0.3776, 0.4629, 0.9112], ["H", "2i", 0.428, 0.2759, 0.0727], ["H", "2i", 0.4389, 0.1861, 0.6401], ["H", "2i", 0.5106, 0.582, 0.3569], ["O", "2i", 0.0386, 0.8212, 0.9077], ["O", "2i", 0.1111, 0.5093, 0.7144], ["O", "2i", 0.2044, 0.4012, 0.3155], ["O", "2i", 0.2262, 0.7246, 0.1474], ["O", "2i", 0.2873, 0.9522, 0.8145], ["S", "2i", 0.3856, 0.8263, 0.1563]], "relaxed_in": "r²SCAN+rVV10", "before_relaxation": {"source": "a measured one from the Crystallography Open Database", "space_group": "P-1", "cell": {"a": 7.328, "b": 7.333, "c": 8.946, "alpha": 80.51, "beta": 81.12, "gamma": 75.47}, "sites": [["C", "2i", 0.0197, 0.1715, 0.4114], ["C", "2i", 0.0259, 0.3669, 0.3292], ["C", "2i", 0.0694, 0.949, 0.6422], ["C", "2i", 0.0886, 0.1194, 0.5526], ["C", "2i", 0.147, 0.9058, 0.7933], ["C", "2i", 0.4071, 0.3016, 0.9467], ["C", "2i", 0.4472, 0.7387, 0.3461], ["H", "2i", 0.104, 0.793, 0.984], ["H", "2i", 0.1497, 0.2009, 0.5885], ["H", "2i", 0.204, 0.496, 0.262], ["H", "2i", 0.2978, 0.2553, 0.9317], ["H", "2i", 0.3374, 0.7794, 0.4206], ["H", "2i", 0.3859, 0.438, 0.9105], ["H", "2i", 0.4231, 0.2794, 0.0555], ["H", "2i", 0.4478, 0.2088, 0.6383], ["H", "2i", 0.4863, 0.5996, 0.3595], ["O", "2i", 0.046, 0.8161, 0.902], ["O", "2i", 0.1157, 0.5153, 0.7007], ["O", "2i", 0.1997, 0.394, 0.3027], ["O", "2i", 0.2269, 0.722, 0.1458], ["O", "2i", 0.2873, 0.955, 0.8112], ["S", "2i", 0.3846, 0.8219, 0.1579]]}}, "values": {"formation_energy_eV_per_atom": -0.517, "energy_above_hull_meV_per_atom": 185, "cohesive_energy_eV_per_atom": 4.71, "band_gap_eV": 3.27, "gap_is_direct": false, "least_direct_gap_eV": 3.35, "density_g_per_cm3": 1.58, "volume_Å3_per_atom": 9.8, "magnetic_order": "none", "covalent_groups_of_non_metals_per_formula_unit": {"C10H6O8": 1, "C2H6OS": 2}, "dimensions_of_bonding": 0, "is_polar": false, "nearest_neighbours_Å": {"H–O": 1.01, "C–H": 1.08, "C–O": 1.22, "C–C": 1.39, "O–S": 1.54}, "neighbours": {"C1 and C3": "3 C at 1.39 to 1.49 Å", "C2 and C5": "2 O at 1.22 to 1.32 Å (124 to 125° apart) and 1 C at 1.49 Å", "C4": "1 H at 1.08 Å and 2 C at 1.39 Å (C–C–C 121°)", "C6 and C7": "3 H at 1.09 Å and 1 S at 1.78 to 1.79 Å", "H1 and H3": "1 O at 1.01 Å, facing 1 O at 1.56 to 1.60 Å (O–H···O 174 to 175°)", "H2, H4, H5, H6, H7, H8 and H9": "1 C at 1.08 to 1.09 Å", "O1 and O3": "1 H at 1.01 Å and 1 C at 1.32 Å", "O2 and O5": "1 C at 1.22 Å", "O4": "1 S at 1.54 Å", "S": "1 O at 1.54 Å and 2 C at 1.78 and 1.79 Å"}, "lowest_mixture_of_other_formulas": [{"formula": "H2O", "space_group": "R-3", "share_of_atoms": 0.614, "formation_energy_eV_per_atom": -1.067, "structure_is_from": "the Materials Project"}, {"formula": "C", "share_of_atoms": 0.307}, {"formula": "S", "share_of_atoms": 0.045}, {"formula": "CO2", "space_group": "Pa-3", "share_of_atoms": 0.034, "formation_energy_eV_per_atom": -1.384, "structure_is_from": "the Materials Project"}], "energy_above_that_mixture_meV_per_atom": 185}, "measured": ["Measured at 150 K: a = 7.328 Å, b = 7.333 Å, c = 8.946 Å, α = 80.51°, β = 81.12° and γ = 75.47° (Dale and Elsegood, Acta Crystallographica E, 2003; COD 2202637). The relaxed volume is 5.4% smaller. In the measured cell, the relaxed fractional coordinates put every atom but H within 0.15 Å of its measured place, and every H within 0.28 Å. A measured place of H is often rough, above all where it was found with X-rays, which hardly see H and put it too near the atom that it is bonded to.", "Measured: volume 10.56 Å³/atom (296 K, diffraction).", "Measured: volume 10.36 Å³/atom (150 K, diffraction)."], "notes_on_the_results": {"notes": ["DFT reaches this structure both by itself and after a learned potential has taken the relaxation's first steps. No distortion of lower symmetry was looked for, except any that an order of spins or orbitals brings, so the crystal may be unstable against one.", "Its volume ends 5% smaller than in the measured structure from which it began. The calculation leaves out thermal and zero-point expansion.", "The strongest bonds, judged by their lengths, form separate C₁₀H₆O₈ and C₂H₆OS groups, and the shortest contact between those is H–O at 1.56 Å. Between atoms other than H it is O–O at 2.58 Å.", "No moments survive from a start with parallel spins.", "The band gap is indirect, from the zone-boundary point k = (0.5, 0, 0) to the zone-boundary point k = (0.5, 0, 0.5). The least direct gap lies at the zone-boundary point k = (0.5, 0, 0). Here k is in the reciprocal axes of the conventional cell."]}, "run_times": {"relaxation_and_ground_state": ["The learned potential PET-MAD, first guess at the structure, which DFT may not use (44 atoms): 27 s on 4 vCPUs (AMD EPYC).", "r²SCAN+rVV10 single point, 2 runs (44 atoms, spin-polarised): 11 s (3×3×3 k-mesh) and 11 s (24 k-points) on 16 vCPUs (AMD EPYC).", "r²SCAN+rVV10 relaxation, 4 runs (44 atoms): from 9 s (24 k-points, 2 steps) to 35 s (3×3×3 k-mesh, 14 steps) on 16 vCPUs (AMD EPYC), summing to 82 s.", "r²SCAN+rVV10 single point with band energies, 2 runs (44 atoms, 24 k-points): 12 s (bands at 52 k-points) and 15 s (bands at 91 k-points) on 16 vCPUs (AMD EPYC).", "Together these used 37 vCPU-minutes."]}}